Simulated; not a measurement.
{"series": "added O (1 for each (1×1) cell), on bare (110) faces of the class: compound semiconductor", "what_changes": "the material, and with it the slab's cell and thickness", "about": "These values are gathered from the members' own records, and the series may have further members that aren't given here. A pair of members is compared in the methods that have both. The methods disagree on it if two put it in opposite orders, each by more than any stated margin, and it's otherwise too close to tell if one is within that margin. Signs are counted likewise. A percentage is null where the mean size is within the margin. Agreement between methods doesn't show that they're right.", "quantities": [{"quantity": "the mean energy of 1/2 O₂(g) → O(surface), in eV", "methods_and_checks": ["r²SCAN+rVV10, on the lowest structures that a search on learned potentials and DFT's relaxations found. A mean or a change counts from the starting surface. RPBE, rev-vdW-DF2 and HSE06 are single points on the r²SCAN+rVV10 structures and lattice, and of those only rev-vdW-DF2 has dispersion. The cell keeps the untreated lattice, so a modified layer can be strained. Energies have no zero-point, thermal or spin–orbit terms, and none is a barrier. Against measurements, r²SCAN+rVV10 overbound atoms on metals by a mean 12% of their bonds (28% for halogens), where RPBE erred by 5%, and its shifts of levels were off by 38%. Both missed our marks. No binding energy was checked on a semiconductor."], "members": [{"member": "bare GaAs(110), at 4.4 per nm²", "note": "Back bonds broken in the cell: 6. Added atoms that lie beneath a neighbour: 2. Atoms other than H, N, O, S and halogens that lie over 1.2 Å from the starting places that they best match: 1 As (up to 3.8 Å; 1 lifted by over 1.5 Å, and at most 1.6).", "r²SCAN+rVV10": -2.6, "RPBE": -2.15, "rev-vdW-DF2": -2.5, "HSE06": -2.4}, {"member": "bare InP(110), at 4.1 per nm²", "note": "Back bonds broken in the cell: 7. Added atoms that lie beneath a neighbour: 3. Atoms other than H, N, O, S and halogens that lie over 1.2 Å from the starting places that they best match: 1 In (up to 2.8 Å; 1 lifted by over 1.5 Å, and at most 2.2) and 1 P (up to 2.8 Å). New bonds among the surface's own atoms: 1 In–In and 1 P–P.", "r²SCAN+rVV10": -3.08, "RPBE": -2.58, "rev-vdW-DF2": -2.97, "HSE06": -2.9}], "agreement": {"margin": 0.03, "all methods": {"on_each_member's_sign": {"agree": 2, "disagree": 0}, "on_each_pair's_order": {"agree": 1, "disagree": 0}}, "RPBE against r²SCAN+rVV10": {"on_each_member's_sign": {"agree": 2, "disagree": 0}, "on_each_pair's_order": {"agree": 1, "disagree": 0}, "mean_difference": 0.475, "mean_absolute_difference_as_percent_of_the_mean_size": 16.7, "mean_absolute_difference_in_changes_between_members_as_percent_of_their_mean_size": 10.4}, "rev-vdW-DF2 against r²SCAN+rVV10": {"on_each_member's_sign": {"agree": 2, "disagree": 0}, "on_each_pair's_order": {"agree": 1, "disagree": 0}, "mean_difference": 0.105, "mean_absolute_difference_as_percent_of_the_mean_size": 3.7, "mean_absolute_difference_in_changes_between_members_as_percent_of_their_mean_size": 2.1}, "HSE06 against r²SCAN+rVV10": {"on_each_member's_sign": {"agree": 2, "disagree": 0}, "on_each_pair's_order": {"agree": 1, "disagree": 0}, "mean_difference": 0.19, "mean_absolute_difference_as_percent_of_the_mean_size": 6.7, "mean_absolute_difference_in_changes_between_members_as_percent_of_their_mean_size": 4.2}}}, {"quantity": "the rise of the vacuum level over the slab's inside, in eV", "methods_and_checks": ["r²SCAN+rVV10, on the lowest structures that a search on learned potentials and DFT's relaxations found. A mean or a change counts from the starting surface. RPBE, rev-vdW-DF2 and HSE06 are single points on the r²SCAN+rVV10 structures and lattice, and of those only rev-vdW-DF2 has dispersion. The cell keeps the untreated lattice, so a modified layer can be strained. Energies have no zero-point, thermal or spin–orbit terms, and none is a barrier. Against measurements, r²SCAN+rVV10 overbound atoms on metals by a mean 12% of their bonds (28% for halogens), where RPBE erred by 5%, and its shifts of levels were off by 38%. Both missed our marks. No binding energy was checked on a semiconductor. A rebuilt layer's shift of levels depends on the structure that its search ended in, which all the methods share. In 76 such layers a second search moved it by a mean 22% (0.24 eV) in r²SCAN+rVV10, and by up to 2 eV, with a change of sign. It moved 78 plain overlayers' shifts by a mean 4%, and seven of those by 0.05 to 0.5 eV."], "members": [{"member": "bare GaAs(110), at 4.4 per nm²", "r²SCAN+rVV10": 0.05, "RPBE": 0.06, "rev-vdW-DF2": 0.06, "HSE06": 0.06}, {"member": "bare InP(110), at 4.1 per nm²", "r²SCAN+rVV10": -0.01, "RPBE": -0.02, "rev-vdW-DF2": -0.01, "HSE06": -0.01}], "agreement": {"margin": 0.03, "all methods": {"on_each_member's_sign": {"agree": 1, "disagree": 0, "too_close_to_tell": 1}, "on_each_pair's_order": {"agree": 1, "disagree": 0}}, "RPBE against r²SCAN+rVV10": {"on_each_member's_sign": {"agree": 1, "disagree": 0, "too_close_to_tell": 1}, "on_each_pair's_order": {"agree": 1, "disagree": 0}, "mean_difference": 0.0, "mean_absolute_difference_as_percent_of_the_mean_size": 33.3, "mean_absolute_difference_in_changes_between_members_as_percent_of_their_mean_size": 33.3}, "rev-vdW-DF2 against r²SCAN+rVV10": {"on_each_member's_sign": {"agree": 1, "disagree": 0, "too_close_to_tell": 1}, "on_each_pair's_order": {"agree": 1, "disagree": 0}, "mean_difference": 0.005, "mean_absolute_difference_as_percent_of_the_mean_size": 16.7, "mean_absolute_difference_in_changes_between_members_as_percent_of_their_mean_size": 16.7}, "HSE06 against r²SCAN+rVV10": {"on_each_member's_sign": {"agree": 1, "disagree": 0, "too_close_to_tell": 1}, "on_each_pair's_order": {"agree": 1, "disagree": 0}, "mean_difference": 0.005, "mean_absolute_difference_as_percent_of_the_mean_size": 16.7, "mean_absolute_difference_in_changes_between_members_as_percent_of_their_mean_size": 16.7}}}]}